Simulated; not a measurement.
{"formula": "Ca2PtZn2", "space_group": "C2/m", "property": "optical response and colour of a metal", "method": {"name": "r²SCAN", "program": "dft", "known_error": "In our tests on 21 metals, its reflectance near 633 nm missed the measured one by 4 percentage points in the median, but by 19 to 28 in copper, TiN and AuAl₂, and in an earlier test by 38 in VN."}, "notes": ["The spectrum is that of independent particles, without local fields or spin–orbit coupling. The free electrons' damping isn't calculated, but taken as 0.1 eV. The transitions between bands are smeared by 0.1 eV, and their lifetimes, which would smooth peaks and dips, are left out.", "A reflectance is a flat surface's at normal incidence, and the colour is that of its mirror reflection in daylight. They and ε are means over polarisations. The film is free-standing and has that mean ε, and the sunlight is AM1.5G. The sphere is far smaller than the wavelength, and a value for a range is a mean over photon energy.", "The lowest plasmon is taken as the first energy at which ε₁ rises through zero with an ε₂ under 2, or under 5 if that zero is sharp. The strongest peak of energy loss can lie far higher. Over 8 eV ε₁ often grazes zero, so the plasmon can be many eV wide, and another zero could have counted. Its energy hasn't been tested against measurement."], "structure": {"cell": {"a": 10.586, "b": 4.274, "c": 10.914, "beta": 114.3}, "sites": [["Ca", "4i", 0.0059, 0, 0.3378], ["Ca", "4i", 0.2013, 0, 0.1256], ["Pt", "4i", 0.2885, 0, 0.6688], ["Zn", "4i", 0.3367, 0, 0.4485], ["Zn", "4i", 0.4937, 0, 0.1128]], "relaxed_in": "r²SCAN", "starting_structure": "a calculated one from the Alexandria database"}, "values": {"unscreened_plasma_energy_of_free_electrons_eV": 3.61, "least_unscreened_plasma_energy_over_polarisations_eV": 3.06, "polarisation_of_plasmon_and_onset": "in the direction in which the crystal conducts best", "lowest_plasmon_eV": 11.3, "interband_onset_eV": null, "reflectance_percent": {"450 nm": 54, "550 nm": 55, "633 nm": 54, "650 nm": 57}, "permittivity_at_633_nm": {"ε1": -4.4, "ε2": 12}, "interband_ε2": {"0.5 eV": 85, "0.75 eV": 49, "1 eV": 31, "1.25 eV": 20, "1.5 eV": 16, "2 eV": 12, "3 eV": 7.4, "5 eV": 3.9}, "plasmonic_quality_−ε1/ε2_at_633_nm": 0.38, "colour_CIELAB": {"L*": 79, "a*": -1, "b*": 1, "C*": 1}, "sunlight_absorbed_by_an_opaque_piece_percent": 37, "daylight_through_a_10_nm_film_percent": 34, "width_of_hyperbolic_range_eV": 0.0, "absorption_of_a_small_sphere_in_water_um2_per_um3": {"400 to 700 nm": 26, "700 to 1350 nm": 6.4}, "mean_interband_ε2_from_800_to_2500_nm": 36}, "ground_state": {"method": "r²SCAN", "program": "dft", "energy_above_hull_meV_per_atom": 25, "magnetic_order": "none"}, "notes_on_the_results": {"notes": ["The free electrons' plasma energy is 3.61 eV (4.3 along b, 3.4 at 44° from c and 3.1 at 19° from a). The plasmon is given for light polarised in the direction in which the crystal conducts best. With the transitions between bands, the lowest plasmon lies at 11.30 eV, where that polarisation's ε₁ rises through zero and ε₂, with the free electrons' part, is 0.85.", "For light polarised in the direction in which the crystal conducts best, the ε₂ of the transitions between bands is already over 1 at 0.3 eV, the lowest energy that is looked at, so no onset is given. A clear window, in which it stays under 1 just above the plasmon, is looked for only where the plasmon lies under 5 eV.", "At 633 nm, depending on the polarisation, the reflectance runs from 53 to 58%, a contrast of 5 points.", "The absorption of a small sphere of it in water has no strong, clear peak between 0.5 and 5 eV, but rises to 102 μm² per μm³ by 5 eV. The sphere's plasmon needs ε₁ near −3.5 and a small ε₂.", "From 4.15 eV to 4.55 eV, ε₁ is negative for one polarisation and positive for another, and that is the widest of several such stretches. But to count as hyperbolic it has to be larger in size than ε₂ in both, and no such range is 0.05 eV wide. Within that stretch it comes nearest at 4.36 eV, where ε is −2.1 + 4.3i at 38° from c and 0.55 + 5.4i at 13° from a."]}, "run_times": {"this_property": ["r²SCAN single point with independent-particle optics (10 atoms, 288 k-points, 144-point k-mesh for the optics, 158 bands, k·p interpolation between the k-points): 45 s on 16 vCPUs (AMD EPYC)."]}}